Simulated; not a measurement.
{"material": "amorphous Ho₀.₇Mg₀.₃O₁.₃₅ on Si₃Ge", "family": "amorphous insulators on silicon, germanium and other cubic channels", "design": {"channel": "Si3Ge", "host": "Ho", "guest": "Mg", "share": 0.3, "nitrogen": 0}, "what": "one periodic stack of amorphous Ho₀.₇Mg₀.₃O₁.₃₅ and Si₃Ge(001), with two interfaces", "formula": "Ho36Mg15Ge24O85Si64", "method": "A stack is periodic, with two abrupt interfaces on Si₃Ge(001), and has no native oxide, interlayer, hydrogen or fixed charge. The insulator has just enough extra anions to take the electrons of the faces' cut bonds. The channel is an unstrained, ordered cell of eight atoms, and not a random alloy. The insulator was melted and quenched between the faces by the learned potential PET-MAD, with every mass set to 25 u, under restraints that keep the channel whole, its back bonds free of anions, the anions apart and the film unpolarised. Then r²SCAN relaxed it for up to about eight steps at one k-point, with the channel's inner planes held, and lined up the two sides by the potentials at their atoms. The insulator's edges are medians over 6 cells of the glass alone, which PET-MAD quenched and r²SCAN relaxed. They are from PBE0 with 1/ε∞ of exact exchange, in one snapshot of PET-MAD's zero-point and 300 K vibrations. The channel's edges are HSE06's at r²SCAN's lattice, with the valence edge raised as spin–orbit coupling raises r²SCAN's. The code is our DFT code, but for the channel's lattice and spin–orbit shift and the glass's ε∞, which are VASP's.", "check_against_measurements": {"summary": "This method failed its check, against internal photoemission from one group on 12 channels and photoemission from seven groups on silicon. Between channels, a change in the insulator's conduction edge over the channel's valence edge was 0.68 eV off (root mean square), where 0.5 was allowed and predicting no change gives 0.70. A change of insulator was 0.69 eV off for electrons, against 0.64, and 0.87 for holes, against 0.92. Without silica, both were about twice as far off as predicting no change. Against internal photoemission, the conduction edges of insulators other than silica lay 0.5 eV too low on silicon, on average, and 0.5 eV too high on germanium. Barriers for holes were 0.7 eV too high on average, and Al₂O₃'s and HfO₂'s on silicon 0.9 to 2.3 eV too high. Nine of the alloy channels weren't compared, SiGe among them. The channel's gap, which the barrier for electrons subtracts, is unchecked, as are the density, the permittivity and the bonds.", "properties": {}}, "known_limit": "Where our DFT code holds a lanthanide's 4f shell in the core, it uses pslibrary's PAW files with an added f projector. That projector was set by agreement with VASP, so a repeat in VASP isn't wholly independent.", "caveats": ["The potential feels no long-range field, and it sets where the ions near the interface end up, and so the interface's dipole. Melting eight pairs again in r²SCAN moved their mean barriers by up to 0.7 eV, and the standard errors leave that out.", "A stack has a gap if r²SCAN gives it over 0.3 eV at its one k-point. The others are averaged in, and the mean is unsound if they are the majority.", "The learned potential treated Ho as Y. DFT has Ho with its 4f shell in the core, so the edges leave out any 4f levels.", "By our own rule, a cell is partly crystallised if its cations' strongest Bragg peak is over half a perfect crystal's. Glassy ones have 0.15 to 0.4 of it, and some lie between.", "The hybrid's gaps of these glasses can miss those of real films by about 2 eV either way. Silica's is 9.9 eV against a measured 8.9 (Afanas'ev and Stesmans, 2000)."], "this_stack": {"electron_barrier_ev": 2.42, "hole_barrier_ev": 2.207, "r2scan_gap_at_one_k_point_ev": 1.135}, "mean_of_all_stacks": {"electron_barrier_ev": 1.825, "hole_barrier_ev": 2.802, "percent_with_a_gap": 90.0}, "partly_crystallised": false, "strongest_bragg_peak_of_the_cations": 0.211, "mean_atom_of_the_channel_faces": {"bonds_to_insulator_anions": 2.0, "bonds_to_insulator_cations": 0.0, "bonds_along_the_face": 0.0, "share_with_under_four_bonds": 0.0}, "largest_force_left_ev_angstrom": 0.213, "quench_ps": 13.8, "structure_from_learned_potential": {"lattice_angstrom": [[10.99, 0.0, 0.0], [0.0, 10.99, 0.0], [0.0, 0.0, 31.779]], "sites_fractional": [["Si", 0.0144, 0.0319, 0.4365], ["Si", 0.241, 0.2188, 0.4403], ["Si", 0.9802, 0.4885, 0.4372], ["Si", 0.2724, 0.783, 0.4316], ["Si", 0.4902, 0.9769, 0.4251], ["Si", 0.7788, 0.2758, 0.4333], ["Si", 0.5078, 0.5322, 0.4341], ["Si", 0.7372, 0.7145, 0.4353], ["Ge", 0.1304, 0.3722, 0.3979], ["Si", 0.376, 0.1262, 0.3897], ["Ge", 0.1162, 0.8807, 0.3916], ["Si", 0.3769, 0.6386, 0.3892], ["Ge", 0.6176, 0.3754, 0.3943], ["Si", 0.8829, 0.1362, 0.3898], ["Ge", 0.6337, 0.8592, 0.3892], ["Si", 0.8778, 0.6197, 0.3896], ["Si", 0.0074, 0.2565, 0.3469], ["Ge", 0.2494, 0.0017, 0.3458], ["Si", 0.9985, 0.7494, 0.3469], ["Ge", 0.25, 0.5003, 0.3491], ["Si", 0.4995, 0.251, 0.3472], ["Ge", 0.7554, 0.0028, 0.3475], ["Si", 0.5018, 0.75, 0.344], ["Ge", 0.7471, 0.4975, 0.3465], ["Si", 0.1236, 0.1264, 0.3026], ["Si", 0.3764, 0.3736, 0.3026], ["Si", 0.1236, 0.6264, 0.3026], ["Si", 0.3764, 0.8736, 0.3026], ["Si", 0.6236, 0.1264, 0.3026], ["Si", 0.8764, 0.3736, 0.3026], ["Si", 0.6236, 0.6264, 0.3026], ["Si", 0.8764, 0.8736, 0.3026], ["Si", 0.9986, 0.0014, 0.2603], ["Si", 0.2514, 0.2486, 0.2603], ["Si", 0.9986, 0.5014, 0.2603], ["Si", 0.2514, 0.7486, 0.2603], ["Si", 0.4986, 0.0014, 0.2603], ["Si", 0.7514, 0.2486, 0.2603], ["Si", 0.4986, 0.5014, 0.2603], ["Si", 0.7514, 0.7486, 0.2603], ["Ge", 0.1236, 0.3736, 0.2171], ["Si", 0.3764, 0.1264, 0.2171], ["Ge", 0.1236, 0.8736, 0.2171], ["Si", 0.3764, 0.6264, 0.2171], ["Ge", 0.6236, 0.3736, 0.2171], ["Si", 0.8764, 0.1264, 0.2171], ["Ge", 0.6236, 0.8736, 0.2171], ["Si", 0.8764, 0.6264, 0.2171], ["Si", 0.9986, 0.2486, 0.1729], ["Ge", 0.2514, 0.0014, 0.1729], ["Si", 0.9986, 0.7486, 0.1729], ["Ge", 0.2514, 0.5014, 0.1729], ["Si", 0.4986, 0.2486, 0.1729], ["Ge", 0.7514, 0.0014, 0.1729], ["Si", 0.4986, 0.7486, 0.1729], ["Ge", 0.7514, 0.5014, 0.1729], ["Si", 0.1236, 0.1264, 0.1297], ["Si", 0.3764, 0.3736, 0.1297], ["Si", 0.1236, 0.6264, 0.1297], ["Si", 0.3764, 0.8736, 0.1297], ["Si", 0.6236, 0.1264, 0.1297], ["Si", 0.8764, 0.3736, 0.1297], ["Si", 0.6236, 0.6264, 0.1297], ["Si", 0.8764, 0.8736, 0.1297], ["Si", 0.9987, 0.0021, 0.0896], ["Si", 0.2498, 0.2521, 0.0868], ["Si", 0.0029, 0.4991, 0.0858], ["Si", 0.2548, 0.7466, 0.0839], ["Si", 0.5028, 0.9982, 0.087], ["Si", 0.7531, 0.2467, 0.0863], ["Si", 0.4923, 0.508, 0.0876], ["Si", 0.7557, 0.7454, 0.0879], ["Ge", 0.1216, 0.3698, 0.0394], ["Si", 0.3862, 0.1348, 0.0464], ["Ge", 0.1196, 0.8787, 0.0459], ["Si", 0.3857, 0.629, 0.0362], ["Ge", 0.6135, 0.3735, 0.0485], ["Si", 0.889, 0.1261, 0.0437], ["Ge", 0.6264, 0.8641, 0.0444], ["Si", 0.8855, 0.63, 0.0435], ["Si", 0.0252, 0.2186, 0.9943], ["Ge", 0.2438, 0.0227, 0.0064], ["Si", 0.988, 0.7734, 0.9993], ["Ge", 0.2739, 0.4736, 0.9939], ["Si", 0.4893, 0.2686, 0.9997], ["Ge", 0.777, 0.9774, 0.0038], ["Si", 0.5424, 0.7281, 0.9924], ["Ge", 0.7375, 0.5062, 0.0076], ["Ho", 0.3409, 0.5701, 0.882], ["Ho", 0.6233, 0.4958, 0.5225], ["O", 0.1109, 0.2867, 0.859], ["O", 0.0275, 0.7564, 0.5541], ["O", 0.0247, 0.3001, 0.5317], ["Mg", 0.4805, 0.8581, 0.7502], ["Ho", 0.719, 0.7935, 0.6845], ["Ho", 0.0341, 0.0747, 0.8531], ["O", 0.3323, 0.1887, 0.7927], ["Ho", 0.255, 0.2428, 0.9082], ["Ho", 0.5113, 0.0091, 0.9397], ["O", 0.9991, 0.8967, 0.8906], ["Ho", 0.4677, 0.0301, 0.6673], ["Ho", 0.5566, 0.8146, 0.5776], ["O", 0.3086, 0.2484, 0.4842], ["O", 0.1297, 0.1969, 0.7173], ["O", 0.1665, 0.3038, 0.6246], ["O", 0.9476, 0.9738, 0.4772], ["O", 0.577, 0.4452, 0.7852], ["Mg", 0.008, 0.3812, 0.6436], ["O", 0.2448, 0.996, 0.6426], ["O", 0.8866, 0.2428, 0.8048], ["Mg", 0.4485, 0.6692, 0.669], ["Ho", 0.8158, 0.0214, 0.6064], ["Ho", 0.0467, 0.0621, 0.6718], ["O", 0.8419, 0.4671, 0.7188], ["O", 0.2246, 0.4997, 0.9405], ["O", 0.3534, 0.781, 0.8774], ["Ho", 0.2365, 0.7798, 0.8153], ["O", 0.5553, 0.0209, 0.4682], ["Mg", 0.5601, 0.3901, 0.846], ["Ho", 0.1198, 0.1834, 0.5728], ["O", 0.8462, 0.9514, 0.6692], ["Mg", 0.0722, 0.4689, 0.5356], ["Mg", 0.747, 0.0582, 0.7075], ["O", 0.216, 0.7345, 0.4758], ["O", 0.8544, 0.9196, 0.8217], ["O", 0.1986, 0.0547, 0.8882], ["O", 0.3844, 0.5058, 0.646], ["Ho", 0.1881, 0.8654, 0.914], ["O", 0.3052, 0.583, 0.813], ["Ho", 0.0072, 0.5719, 0.741], ["O", 0.4207, 0.1425, 0.903], ["O", 0.5399, 0.033, 0.5537], ["O", 0.6039, 0.6179, 0.7035], ["O", 0.5559, 0.6138, 0.5681], ["Ho", 0.9453, 0.7143, 0.848], ["Ho", 0.8009, 0.9266, 0.8971], ["O", 0.4255, 0.2105, 0.692], ["O", 0.444, 0.5057, 0.4802], ["Mg", 0.8503, 0.3009, 0.5262], ["O", 0.8809, 0.8638, 0.9803], ["Ho", 0.2403, 0.366, 0.8055], ["O", 0.8686, 0.5626, 0.8087], ["Mg", 0.5181, 0.4594, 0.6088], ["O", 0.5226, 0.8046, 0.9508], ["Ho", 0.1818, 0.8868, 0.5901], ["O", 0.1094, 0.4882, 0.6828], ["O", 0.8455, 0.7288, 0.7347], ["Mg", 0.2529, 0.8454, 0.687], ["O", 0.1223, 0.9656, 0.803], ["O", 0.3633, 0.3736, 0.8639], ["O", 0.3753, 0.8898, 0.4457], ["O", 0.8062, 0.4779, 0.5389], ["O", 0.2269, 0.0396, 0.5469], ["Ho", 0.7186, 0.5869, 0.7662], ["O", 0.6132, 0.9464, 0.7173], ["O", 0.7711, 0.1598, 0.5566], ["O", 0.3146, 0.9497, 0.9637], ["O", 0.1395, 0.6864, 0.8754], ["Ho", 0.2033, 0.5535, 0.6214], ["O", 0.9525, 0.2487, 0.9525], ["O", 0.5288, 0.8217, 0.6432], ["O", 0.0607, 0.7212, 0.7872], ["Ho", 0.2673, 0.3301, 0.6868], ["O", 0.8348, 0.1178, 0.8777], ["Mg", 0.7236, 0.2636, 0.6627], ["O", 0.3472, 0.4031, 0.7456], ["Mg", 0.3202, 0.6594, 0.5213], ["O", 0.5406, 0.5717, 0.8757], ["Ho", 0.9594, 0.8863, 0.7606], ["O", 0.5137, 0.3492, 0.5555], ["Ho", 0.3858, 0.0009, 0.5145], ["Ho", 0.924, 0.2748, 0.7381], ["Ho", 0.8731, 0.6338, 0.5798], ["Ho", 0.7255, 0.5553, 0.9074], ["O", 0.5789, 0.2045, 0.9667], ["Ho", 0.7616, 0.1003, 0.8095], ["Ho", 0.2345, 0.0546, 0.7545], ["O", 0.0765, 0.7256, 0.9626], ["O", 0.0145, 0.508, 0.5959], ["Mg", 0.0747, 0.5888, 0.9235], ["O", 0.7446, 0.8846, 0.5617], ["O", 0.2356, 0.7396, 0.6348], ["O", 0.0173, 0.0324, 0.6018], ["O", 0.63, 0.6139, 0.4518], ["O", 0.0562, 0.4126, 0.7786], ["O", 0.5815, 0.1899, 0.8136], ["O", 0.9287, 0.5485, 0.8933], ["Ho", 0.0062, 0.7712, 0.4895], ["O", 0.5688, 0.7203, 0.7869], ["O", 0.3965, 0.9083, 0.8035], ["Ho", 0.4322, 0.5777, 0.7598], ["O", 0.6484, 0.1169, 0.6359], ["O", 0.7009, 0.2262, 0.7235], ["O", 0.7887, 0.6631, 0.6374], ["O", 0.6404, 0.6195, 0.9797], ["O", 0.0189, 0.5578, 0.4806], ["O", 0.7492, 0.7391, 0.879], ["Ho", 0.4369, 0.0764, 0.8394], ["Ho", 0.5189, 0.2715, 0.7523], ["O", 0.1492, 0.142, 0.9801], ["O", 0.3791, 0.3489, 0.9772], ["Mg", 0.6014, 0.1933, 0.5789], ["O", 0.7233, 0.0266, 0.9536], ["O", 0.5926, 0.9636, 0.8758], ["O", 0.8025, 0.7649, 0.4769], ["O", 0.8848, 0.0696, 0.7462], ["O", 0.7707, 0.4277, 0.9612], ["O", 0.7466, 0.2176, 0.4785], ["O", 0.6654, 0.4024, 0.6343], ["O", 0.3707, 0.8189, 0.5456], ["O", 0.1076, 0.9196, 0.7143], ["O", 0.2506, 0.51, 0.546], ["Mg", 0.3622, 0.3836, 0.52], ["Ho", 0.7246, 0.0221, 0.5082], ["Mg", 0.7309, 0.5237, 0.6713], ["Ho", 0.9358, 0.3971, 0.8413], ["O", 0.1334, 0.1158, 0.449], ["Ho", 0.7625, 0.241, 0.9287], ["O", 0.909, 0.2369, 0.6635], ["O", 0.3646, 0.9607, 0.7178], ["Ho", 0.5506, 0.7745, 0.8535], ["O", 0.8738, 0.386, 0.448], ["O", 0.7236, 0.3735, 0.8768], ["O", 0.3611, 0.7225, 0.7208]]}, "structure_after_r2scan": {"lattice_angstrom": [[10.99, 0.0, 0.0], [0.0, 10.99, 0.0], [0.0, 0.0, 31.779]], "sites_fractional": [["Si", 0.0112, 0.0268, 0.4343], ["Si", 0.2336, 0.2165, 0.4409], ["Si", 0.9745, 0.4852, 0.4354], ["Si", 0.2641, 0.7822, 0.431], ["Si", 0.4852, 0.9748, 0.4301], ["Si", 0.7785, 0.269, 0.4306], ["Si", 0.5029, 0.5332, 0.4341], ["Si", 0.7291, 0.717, 0.4336], ["Ge", 0.128, 0.371, 0.3975], ["Si", 0.3756, 0.1247, 0.3925], ["Ge", 0.1141, 0.8796, 0.39], ["Si", 0.3727, 0.639, 0.3892], ["Ge", 0.6121, 0.3724, 0.3953], ["Si", 0.8823, 0.1328, 0.3873], ["Ge", 0.625, 0.8629, 0.3899], ["Si", 0.8731, 0.6209, 0.3893], ["Si", 0.0071, 0.2554, 0.3459], ["Ge", 0.251, 0.0023, 0.3462], ["Si", 0.996, 0.7476, 0.3462], ["Ge", 0.2489, 0.499, 0.3485], ["Si", 0.4962, 0.248, 0.3474], ["Ge", 0.7522, 0.0004, 0.3468], ["Si", 0.4994, 0.7494, 0.3439], ["Ge", 0.7437, 0.4953, 0.3467], ["Si", 0.1236, 0.1264, 0.3026], ["Si", 0.3764, 0.3736, 0.3026], ["Si", 0.1236, 0.6264, 0.3026], ["Si", 0.3764, 0.8736, 0.3026], ["Si", 0.6236, 0.1264, 0.3026], ["Si", 0.8764, 0.3736, 0.3026], ["Si", 0.6236, 0.6264, 0.3026], ["Si", 0.8764, 0.8736, 0.3026], ["Si", 0.9986, 0.0014, 0.2603], ["Si", 0.2514, 0.2486, 0.2603], ["Si", 0.9986, 0.5014, 0.2603], ["Si", 0.2514, 0.7486, 0.2603], ["Si", 0.4986, 0.0014, 0.2603], ["Si", 0.7514, 0.2486, 0.2603], ["Si", 0.4986, 0.5014, 0.2603], ["Si", 0.7514, 0.7486, 0.2603], ["Ge", 0.1236, 0.3736, 0.2171], ["Si", 0.3764, 0.1264, 0.2171], ["Ge", 0.1236, 0.8736, 0.2171], ["Si", 0.3764, 0.6264, 0.2171], ["Ge", 0.6236, 0.3736, 0.2171], ["Si", 0.8764, 0.1264, 0.2171], ["Ge", 0.6236, 0.8736, 0.2171], ["Si", 0.8764, 0.6264, 0.2171], ["Si", 0.9986, 0.2486, 0.1729], ["Ge", 0.2514, 0.0014, 0.1729], ["Si", 0.9986, 0.7486, 0.1729], ["Ge", 0.2514, 0.5014, 0.1729], ["Si", 0.4986, 0.2486, 0.1729], ["Ge", 0.7514, 0.0014, 0.1729], ["Si", 0.4986, 0.7486, 0.1729], ["Ge", 0.7514, 0.5014, 0.1729], ["Si", 0.1236, 0.1264, 0.1297], ["Si", 0.3764, 0.3736, 0.1297], ["Si", 0.1236, 0.6264, 0.1297], ["Si", 0.3764, 0.8736, 0.1297], ["Si", 0.6236, 0.1264, 0.1297], ["Si", 0.8764, 0.3736, 0.1297], ["Si", 0.6236, 0.6264, 0.1297], ["Si", 0.8764, 0.8736, 0.1297], ["Si", 0.9993, 0.0011, 0.089], ["Si", 0.249, 0.2522, 0.0864], ["Si", 0.0027, 0.499, 0.0853], ["Si", 0.2546, 0.7469, 0.0835], ["Si", 0.5018, 0.9984, 0.0867], ["Si", 0.7525, 0.2468, 0.0861], ["Si", 0.4928, 0.5067, 0.0871], ["Si", 0.7545, 0.7465, 0.0874], ["Ge", 0.12, 0.3688, 0.0382], ["Si", 0.3835, 0.1331, 0.0456], ["Ge", 0.1203, 0.8785, 0.0444], ["Si", 0.3852, 0.6282, 0.0352], ["Ge", 0.6129, 0.3716, 0.0475], ["Si", 0.8863, 0.1243, 0.043], ["Ge", 0.6243, 0.8649, 0.0433], ["Si", 0.8837, 0.6294, 0.0428], ["Si", 0.0221, 0.2167, 0.9937], ["Ge", 0.2427, 0.0227, 0.004], ["Si", 0.9862, 0.7736, 0.9987], ["Ge", 0.2734, 0.472, 0.993], ["Si", 0.4869, 0.2661, 0.9989], ["Ge", 0.7741, 0.977, 0.0024], ["Si", 0.5408, 0.7286, 0.9915], ["Ge", 0.7351, 0.5061, 0.0068], ["Ho", 0.3288, 0.5692, 0.8794], ["Ho", 0.6302, 0.4795, 0.5183], ["O", 0.1038, 0.2728, 0.8562], ["O", 0.9852, 0.7418, 0.5525], ["O", 0.0214, 0.2748, 0.5354], ["Mg", 0.4612, 0.8513, 0.7442], ["Ho", 0.7153, 0.791, 0.6853], ["Ho", 0.0322, 0.062, 0.852], ["O", 0.3179, 0.1788, 0.7919], ["Ho", 0.2527, 0.2329, 0.9033], ["Ho", 0.5095, 0.0087, 0.9357], ["O", 0.9986, 0.8942, 0.8917], ["Ho", 0.4697, 0.0208, 0.662], ["Ho", 0.5584, 0.7963, 0.5763], ["O", 0.2944, 0.2491, 0.4855], ["O", 0.1147, 0.1845, 0.7184], ["O", 0.1632, 0.2854, 0.6244], ["O", 0.9432, 0.9657, 0.4747], ["O", 0.5659, 0.4369, 0.7856], ["Mg", 0.0056, 0.368, 0.641], ["O", 0.1896, 0.9924, 0.6376], ["O", 0.8523, 0.256, 0.8025], ["Mg", 0.455, 0.6627, 0.6688], ["Ho", 0.7911, 0.0132, 0.6045], ["Ho", 0.0252, 0.0556, 0.671], ["O", 0.8357, 0.4655, 0.7221], ["O", 0.2228, 0.5016, 0.9399], ["O", 0.3498, 0.7802, 0.873], ["Ho", 0.2265, 0.7729, 0.8127], ["O", 0.5482, 0.0048, 0.4754], ["Mg", 0.5459, 0.3991, 0.8475], ["Ho", 0.1222, 0.1564, 0.5738], ["O", 0.8331, 0.9519, 0.6692], ["Mg", 0.0585, 0.4491, 0.5363], ["Mg", 0.7326, 0.0578, 0.708], ["O", 0.2032, 0.7305, 0.4743], ["O", 0.8538, 0.9126, 0.8243], ["O", 0.2006, 0.0443, 0.8842], ["O", 0.3941, 0.5238, 0.6357], ["Ho", 0.1875, 0.8607, 0.9121], ["O", 0.2956, 0.5779, 0.8109], ["Ho", 0.9998, 0.5643, 0.7411], ["O", 0.4204, 0.1395, 0.8974], ["O", 0.4888, 0.0166, 0.5702], ["O", 0.6016, 0.6121, 0.7054], ["O", 0.6151, 0.6025, 0.567], ["Ho", 0.9391, 0.707, 0.8474], ["Ho", 0.8003, 0.9215, 0.896], ["O", 0.4118, 0.1933, 0.6924], ["O", 0.4377, 0.5063, 0.4802], ["Mg", 0.8479, 0.2726, 0.5261], ["O", 0.8786, 0.8633, 0.9798], ["Ho", 0.2332, 0.3563, 0.8032], ["O", 0.8608, 0.5582, 0.8094], ["Mg", 0.5351, 0.4627, 0.6058], ["O", 0.5168, 0.8048, 0.9498], ["Ho", 0.1183, 0.8706, 0.5902], ["O", 0.1066, 0.4728, 0.6823], ["O", 0.8341, 0.7261, 0.7368], ["Mg", 0.2294, 0.8373, 0.6814], ["O", 0.1108, 0.9572, 0.8011], ["O", 0.3511, 0.3731, 0.8621], ["O", 0.3658, 0.8879, 0.4463], ["O", 0.8085, 0.4476, 0.5348], ["O", 0.1982, 0.9901, 0.5437], ["Ho", 0.7096, 0.5822, 0.7673], ["O", 0.5973, 0.9444, 0.7133], ["O", 0.7485, 0.1375, 0.5515], ["O", 0.3123, 0.9545, 0.9602], ["O", 0.1353, 0.6823, 0.8746], ["Ho", 0.2007, 0.5428, 0.6203], ["O", 0.9459, 0.2475, 0.9526], ["O", 0.5337, 0.8102, 0.6423], ["O", 0.0501, 0.7139, 0.7869], ["Ho", 0.2465, 0.3068, 0.689], ["O", 0.8337, 0.1148, 0.8772], ["Mg", 0.7208, 0.2631, 0.6593], ["O", 0.3394, 0.3944, 0.7439], ["Mg", 0.3121, 0.6386, 0.5143], ["O", 0.5312, 0.5692, 0.877], ["Ho", 0.95, 0.8814, 0.7612], ["O", 0.5144, 0.3474, 0.5537], ["Ho", 0.3744, 0.9638, 0.5201], ["Ho", 0.9068, 0.2713, 0.7374], ["Ho", 0.8483, 0.604, 0.5811], ["Ho", 0.7226, 0.5481, 0.907], ["O", 0.5723, 0.2001, 0.9649], ["Ho", 0.7559, 0.0931, 0.8107], ["Ho", 0.2298, 0.0373, 0.7513], ["O", 0.0722, 0.7247, 0.9614], ["O", 0.0064, 0.4952, 0.5955], ["Mg", 0.0687, 0.5859, 0.9231], ["O", 0.7255, 0.8854, 0.5575], ["O", 0.1953, 0.7317, 0.631], ["O", 0.985, 0.0316, 0.5979], ["O", 0.6274, 0.612, 0.4509], ["O", 0.0474, 0.4057, 0.7787], ["O", 0.5702, 0.1488, 0.8027], ["O", 0.9235, 0.5417, 0.8926], ["Ho", 0.9933, 0.7569, 0.4886], ["O", 0.5556, 0.7144, 0.7881], ["O", 0.3655, 0.9099, 0.7935], ["Ho", 0.4243, 0.5688, 0.7587], ["O", 0.6408, 0.1209, 0.6336], ["O", 0.6914, 0.2299, 0.7195], ["O", 0.793, 0.6633, 0.6408], ["O", 0.6397, 0.6205, 0.9786], ["O", 0.0117, 0.5497, 0.4797], ["O", 0.7454, 0.733, 0.8793], ["Ho", 0.425, 0.0602, 0.8345], ["Ho", 0.5116, 0.2612, 0.7496], ["O", 0.1455, 0.1403, 0.9783], ["O", 0.3781, 0.3481, 0.9766], ["Mg", 0.5823, 0.1766, 0.575], ["O", 0.7197, 0.024, 0.9518], ["O", 0.5879, 0.9552, 0.8735], ["O", 0.7912, 0.7747, 0.475], ["O", 0.8644, 0.0637, 0.7495], ["O", 0.7657, 0.4247, 0.9607], ["O", 0.7567, 0.1978, 0.4742], ["O", 0.6818, 0.411, 0.6325], ["O", 0.3984, 0.778, 0.5367], ["O", 0.0921, 0.9131, 0.7142], ["O", 0.2391, 0.4998, 0.5447], ["Mg", 0.3575, 0.3787, 0.5208], ["Ho", 0.742, 0.9986, 0.5013], ["Mg", 0.7337, 0.5234, 0.674], ["Ho", 0.9324, 0.3907, 0.8391], ["O", 0.125, 0.1146, 0.4484], ["Ho", 0.7579, 0.2372, 0.928], ["O", 0.9024, 0.2337, 0.6644], ["O", 0.3478, 0.948, 0.7074], ["Ho", 0.5501, 0.7632, 0.8543], ["O", 0.8693, 0.3817, 0.445], ["O", 0.707, 0.3677, 0.8782], ["O", 0.3532, 0.7095, 0.7177]]}, "definitions": "The barrier for holes is the channel's valence edge less the insulator's, and that for electrons is the insulator's conduction edge less the channel's. By our own rule, the glass's valence edge passes over one filled level for every 20 anions, which in oxides usually puts it 0.2 to 0.7 eV under the highest, and with nitrogen can put it further. Its conduction edge passes over up to as many empty levels that are spread over fewer than ten atoms.", "run_times": ["r²SCAN and HSE06 on the channel's crystal in our DFT code (8 atoms): 120 s on 16 vCPUs (Intel Xeon).", "melt, quench and vibrations of the glass with PET-MAD, 6 runs (101 atoms): 1,040 to 2,885 s each on 4 vCPUs (AMD EPYC, Intel Xeon).", "r²SCAN relaxation of the glass in our DFT code, 6 runs (101 atoms): 132 to 506 s each on 16 vCPUs (AMD EPYC, Intel Xeon).", "levels of the glass in our DFT code, once with HSE06 and twice with dielectric-dependent PBE0, 6 runs (101 atoms): 210 to 585 s each on 16 vCPUs (AMD EPYC, Intel Xeon).", "melt and quench of the insulator on the channel with PET-MAD, 10 runs (224 atoms): 573 to 1,198 s each on 16 vCPUs (AMD EPYC, Intel Xeon).", "r²SCAN relaxation of the stack in our DFT code, 10 runs (224 atoms): 198 to 534 s each on 16 vCPUs (AMD EPYC, Intel Xeon)."]}